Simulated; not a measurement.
{"formula": "Pt12ZnIn3", "space_group": "P4/mmm", "property": "Bader charges", "method": {"name": "r²SCAN, with Bader's analysis of the density", "program": "our DFT code", "known_error": "In our tests on over 100 crystals, our DFT code's and VASP's mean charges of an element differed by 0.01 e in the median, and by about 0.3 e at most, in perchlorates, where our DFT code's match a calculation with all the electrons."}, "notes": ["Sites are numbered by element in the order of the structure's list, and are given only where an element's atoms differ by 0.05 e or more.", "A Bader charge is not an oxidation state: in a salt it's usually smaller, and in an alloy it also counts how the atoms share the space.", "Our own script averages the atoms' charges, and gives any maximum of the density on a bond between two like atoms of a non-metal or metalloid to those atoms.", "Electrons between the atoms, as in an electride, count as an atom's unless the density has a maximum there.", "The values leave out spin–orbit coupling."], "values": {"mean_charges_e": {"Pt": -0.36, "Zn": 0.81, "In": 1.15}, "charges_of_unlike_sites_e": {"Pt1": -0.22, "Pt2": -0.39, "Pt3": -0.4, "Pt4": -0.33, "Pt5": -0.38}, "mean_basin_volumes_Å3": {"Pt": 17.1, "Zn": 9.8, "In": 12.7}}, "structure": {"cell": {"a": 3.991, "c": 15.894}, "sites": [["Pt", "1a", 0, 0, 0], ["Pt", "1b", 0, 0, 0.5], ["Pt", "2g", 0, 0, 0.246], ["Pt", "4i", 0, 0.5, 0.118], ["Pt", "4i", 0, 0.5, 0.3728], ["Zn", "1c", 0.5, 0.5, 0], ["In", "1d", 0.5, 0.5, 0.5], ["In", "2h", 0.5, 0.5, 0.2451]], "relaxed_in": "r²SCAN", "starting_structure": "a calculated one from the Alexandria database"}, "ground_state": {"method": "r²SCAN", "program": "our DFT code", "energy_above_hull_meV_per_atom": 4, "magnetic_order": "none"}, "run_times": {"this_property": ["Our DFT code, r²SCAN single point with Bader charges (16 atoms, 864 k-points): 25 s on 16 vCPUs (AMD EPYC)."]}}